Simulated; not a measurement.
{"formula": "Na2LiScCl6", "space_group": "R3", "property": "orbital make-up of the electronic states", "method": {"name": "r²SCAN, with Löwdin's projections of the states", "program": "our DFT code", "known_error": "In our tests on 61 crystals, our DFT code and VASP agreed within 0.05 eV on a centre and 1 point on a share nine times in ten, but another choice of orbitals often changes a share by 10 to 60% of itself, and typically moves a centre by 0.1 eV, or by 0.3 for an early metal's d and 0.7 for a metal's p."}, "notes": ["Our DFT code projects the states on free atoms' orbitals, made orthogonal by Löwdin's method, and our own script averages over energy, so counts and shares are approximate.", "A shell's centre is the mean energy of the middle 80% of its filled states, over all its element's atoms, and its marks are the means around their 10% and 90% points. Its count includes its share of the bonds, so a formally empty shell has one too.", "Energies are from the valence-band top, and states are counted down to −17 eV. A shell may have gaps between its marks, so its centre is a mean and needn't be a level. Weight in a distant band can pull a mark far out, and the centre too.", "The shares of the highest filled and the lowest empty state are means over any states that are degenerate with them. Those within 0.3 eV can differ, since a flatter band nearby can outweigh that state.", "The rest of the states lies in shells that aren't named, such as most elements' outer s, or in no orbital, as between the atoms. Most metals' empty p shells aren't projected on, so their neighbours' counts and shares take in part of that weight.", "The d shell of Sc is wide enough to take in part of the neighbours' states, so its weight in the filled states can be too high.", "The remaining notes are on the crystal's structure and ground state.", "The gap of a halide in r²SCAN is typically 25 to 35% too narrow, by our tests."], "values": {"filled_shells": {"Sc 3d": {"electrons_per_atom": 1.5, "centre_eV": null, "lower_mark_eV": null, "upper_mark_eV": -1.0}, "Cl 3p": {"electrons_per_atom": 5.6, "centre_eV": -1.13, "lower_mark_eV": -2.3, "upper_mark_eV": -0.2}}, "shares_within_0.3_eV_of_the_valence_band_top_percent": {"Cl 3p": 99, "the rest": 1}, "shares_within_0.3_eV_of_the_conduction_band_bottom_percent": {"Sc 3d": 88, "Cl 3p": 9, "the rest": 4}, "shares_of_the_highest_filled_state_percent": {"Cl 3p": 99, "the rest": 1}, "shares_of_the_lowest_empty_state_percent": {"Sc 3d": 87, "Cl 3p": 7, "the rest": 6}}, "structure": {"cell": {"a": 6.719, "c": 17.669}, "sites": [["Na", "3a", 0, 0, 0], ["Na", "3a", 0, 0, 0.4934], ["Li", "3a", 0, 0, 0.2086], ["Sc", "3a", 0, 0, 0.6975], ["Cl", "9b", 0.0028, 0.387, 0.4412], ["Cl", "9b", 0.0568, 0.7057, 0.2774]], "relaxed_in": "r²SCAN", "starting_structure": "a calculated one from the Alexandria database"}, "ground_state": {"method": "r²SCAN", "program": "our DFT code", "energy_above_hull_meV_per_atom": 11, "magnetic_order": "none"}, "notes_on_the_results": {"notes": ["Part of Sc 3d lies far down, among the s bands, which pull its lower mark down to −10.3 eV, and can pull its centre too, which comes out at −2.27 eV, so neither is given as a value."]}, "run_times": {"this_property": ["Our DFT code, r²SCAN single point with density of states (10 atoms, 5×5×5 k-mesh, 10×10×10 k-mesh for the density of states): 23 s on 16 vCPUs (Intel Xeon)."]}}